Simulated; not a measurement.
{"formula": "KBi2CuS4", "space_group": "Cmc2_1", "property": "surface energy and band edges", "of": {"face": "(1 1 0)", "termination": "S, with K at 0.37 Å beneath it as cut"}, "method": {"name": "r²SCAN on a slab, with HSE06 for the band edges that are marked so", "program": "dft", "known_error": "In our tests on ten faces, ionisation energies were on average 0.4 eV off in HSE06 and 0.8 in r²SCAN, and up to 1.1 and 1.7 too low (MgO), and seven faces' affinities 0.3 and 0.4 eV off on average, and up to 0.9 and 1.2; the surface energy is untested."}, "notes": ["The cut parts a slightly buckled plane of atoms, and a face that ends in the whole plane can have very different values.", "The cut breaks 7.8 Bi–S (2.75 to 2.92 Å), 5.8 K–S (3.23 to 3.33 Å) and 1.9 Cu–S (2.30 Å) bonds per nm², for the two new faces together.", "The slab is bare and stoichiometric. A learned potential (PET-OMat) chose its cut and starting positions, from which r²SCAN relaxed it, with its middle held. A reconstruction may have been missed.", "The remaining notes are on the crystal's structure and ground state.", "The ground state's two gaps alone don't show whether spin–orbit coupling has inverted the bands.", "r²SCAN puts Cu's and Ag's filled d levels too high, so such a compound's gap is typically 0.6 to 1.1 eV too narrow, and can close.", "With spin–orbit coupling a gap in r²SCAN is usually too narrow, unless the bands are inverted, so it needn't be nearer the real one than the gap without."], "caution": "Some of these results are doubtful; see the notes after them.", "values": {"surface_energy_J_per_m2": 0.42, "ionisation_energy_eV": 4.58, "electron_affinity_eV": 3.7, "ionisation_energy_hse06_eV": 5.16, "electron_affinity_hse06_eV": 3.66, "gap_at_face_eV": 0.88, "tensile_surface_stress_averaged_over_directions_N_per_m": -0.1, "outer_atoms_move_out_from_slab_middle_A": {"S": -0.06}}, "structure": {"cell": {"a": 4.022, "b": 13.821, "c": 14.33}, "sites": [["K", "4a", 0, 0.1112, 0], ["Bi", "4a", 0, 0.3493, 0.2098], ["Bi", "4a", 0, 0.3817, 0.827], ["Cu", "4a", 0, 0.1486, 0.5262], ["S", "4a", 0, 0.0158, 0.78], ["S", "4a", 0, 0.2546, 0.373], ["S", "4a", 0, 0.2671, 0.6431], ["S", "4a", 0, 0.4289, 0.0065]], "relaxed_in": "r²SCAN", "starting_structure": "a measured one from the Crystallography Open Database", "slab": {"atoms": 80, "thickness_A": 19.3, "surface_cell": {"a": 7.2, "b": 14.33, "gamma": 90.0}}}, "ground_state": {"method": "r²SCAN", "program": "dft", "energy_above_hull_meV_per_atom": 1, "magnetic_order": "none"}, "notes_on_the_results": {"notes": ["The values leave out spin–orbit coupling, which takes the crystal's gap from 0.88 to 0.30 eV, and can move both band edges. If it inverts the bands, the real face may have states that cross the gap.", "Another cut of this face gives 0.33 J/m²."]}, "run_times": {"this_property": ["The learned potential PET-OMat, first guess at the structure, which DFT may not use (16 atoms): 11 s on 4 vCPUs (AMD EPYC).", "The learned potential PET-OMat, screening and relaxations of candidate slabs, 4 runs (at most 128 atoms): from 47 s (1 face) to 7.0 min (13 faces) on 16 vCPUs, summing to 10 min.", "r²SCAN relaxation in a fixed cell, 12 runs (cell with vacuum): from 76 s (64 atoms, 6 k-points, 9 steps) to 5.5 min (144 atoms, 4 k-points, 9 steps) on 16 vCPUs, summing to 36 min.", "r²SCAN single point, 6 runs: from 37 s (16 atoms, 96 k-points) to 7.6 min (64 atoms, 8 k-points, cell with vacuum) on 4 vCPUs, summing to 13 min.", "r²SCAN single point, 21 runs: from 24 s (48 atoms, 8 k-points, cell with vacuum) to 3.9 min (144 atoms, 6 k-points, cell with vacuum) on 16 vCPUs, summing to 33 min.", "r²SCAN single point with band energies, 6 runs (cell with vacuum): from 2.6 min (80 atoms, 8 k-points, bands at 14 k-points) to 12 min (144 atoms, 6 k-points, bands at 12 k-points) on 16 vCPUs, summing to 35 min.", "r²SCAN single point with band energies, 2 runs (16 atoms, bands at 1 k-point): 30 s (40 k-points) and 35 s (54 k-points) on 4 vCPUs (Intel Xeon).", "HSE06 single point (16 atoms, 40 k-points): 45 s on 32 vCPUs (Intel Xeon).", "HSE06 single point, 6 runs (cell with vacuum): from 4.1 min (48 atoms, 6 k-points) to 13 min (96 atoms, 4 k-points) on 16 vCPUs, summing to 46 min.", "Together these used 44 vCPU-hours.", "These runs were for 8 cuts of its faces together."]}}